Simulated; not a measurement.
{"formula": "SrBr2·6H2O", "space_group": "P321", "property": "Pockels effect", "method": {"name": "r²SCAN perturbation theory for χ⁽²⁾, the Raman tensors and the Born charges, and r²SCAN+rVV10 finite displacements for the vibrations at Γ, in a clamped cell at 0 K and at low optical frequency", "program": "The DFT code, with our own scripts for combining those by Veithen, Gonze and Ghosez's formula", "known_error": "In our tests on ten bulk crystals with gaps over 1.5 eV in r²SCAN, a main entry was typically 16% from the measured one and 0.6 to 1.3 times it, but three or four times off against films of AlN and GaN, and other entries were rougher."}, "notes": ["r is in Voigt's notation, with x along a and z along c. Symmetry gives the entries that aren't listed, and all change sign in the inverted crystal.", "Each largest value is over all polarisations of the light and directions of the field. The field's sense, which isn't given, is the one that makes r positive, and its parts' signs follow that.", "A field E changes the refractive index n by −n³rE/2.", "The groups that contain hydrogen are held in one orientation here. In a real crystal such groups often turn or are disordered, which can average their share of the effect away.", "The remaining notes are on the crystal's structure and ground state.", "The gap in r²SCAN+rVV10 is typically 20 to 30% too narrow, by our tests."], "structure": {"cell": {"a": 8.149, "c": 4.067}, "sites": [["Sr", "1a", 0, 0, 0], ["O", "3e", 0.3135, 0, 0], ["O", "3f", 0.786, 0, 0.5], ["H", "6g", 0.0954, 0.4331, 0.9044], ["H", "6g", 0.1088, 0.767, 0.4789], ["Br", "2d", "1/3", "2/3", 0.5593]], "relaxed_in": "r²SCAN+rVV10", "starting_structure": "a measured one from the Crystallography Open Database"}, "values": {"largest_r_pm_per_V": 1.15, "largest_n3r_pm_per_V": 4.59, "largest_n3r_over_the_permittivity_along_the_field_pm_per_V": 0.89, "of_the_largest_r": {"light_polarised": "at θ = 61° from z and φ = 30° from x", "field": "along b", "electrons_part_pm_per_V": 0.16, "ions_part_pm_per_V": 0.99, "clamped_permittivity_along_the_field": 5.16, "vibrations_that_give_most": [{"frequency_cm-1": 96, "part_pm_per_V": 1.33, "kinetic_energy": "44% on Br, 41% on Sr and 13% on O"}, {"frequency_cm-1": 185, "part_pm_per_V": -0.51, "kinetic_energy": "80% on O and 12% on H"}]}, "r_pm_per_V": {"r11": -0.79, "r41": -0.64}, "electrons_parts_pm_per_V": {"r11": -0.21, "r41": 0.0}, "ions_parts_pm_per_V": {"r11": -0.58, "r41": -0.64}, "refractive_indices_for_light_polarised": {"across c": 1.598, "along c": 1.551}}, "measured": ["Measured: refractive index 1.557 (single crystal, at 589 nm, in the basal plane).", "Measured: refractive index 1.535 (single crystal, at 589 nm, along c).", "Measured: refractive index 1.576 (at 589 nm, in the basal plane, grain immersion in white light)."], "ground_state": {"method": "r²SCAN+rVV10", "program": "dft", "energy_above_hull_meV_per_atom": 0, "magnetic_order": "none"}, "notes_on_the_results": {"notes": ["The electrons' response keeps r²SCAN's own gap, which is about 4.7 eV on its k-mesh, though a mesh can miss the band edges. The cell is clamped, as above its acoustic resonances, so the part that a piezoelectric strain adds is left out.", "An assumed error of 0.06 eV/Å² in the force constants could change the largest r by about 0.18 pm/V.", "The product n³r is largest for about the same light and field as r.", "The ratio of n³r to the clamped permittivity along the field is largest for about the same light and field as r."]}, "run_times": {"this_property": ["r²SCAN DFPT Raman tensors and χ⁽²⁾ with their ground state (21 atoms, 16 k-points, 112-point k-mesh for the density and further k-points of its own for the field's response): 23 s on 16 vCPUs (AMD EPYC).", "r²SCAN+rVV10 finite-difference Γ-point phonons with their ground state (21 atoms, 45 k-points): 39 s on 16 vCPUs (AMD EPYC).", "r²SCAN DFPT permittivity and Born charges with their ground state (21 atoms, 45 k-points, further k-points of its own for the field's response): 10 s on 16 vCPUs (AMD EPYC).", "Together these used 19 vCPU-minutes."]}}